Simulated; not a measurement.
{"material": "amorphous Si₄₂S₅₈", "family": "infrared chalcogenide glasses", "design": {"base": "S", "second": "Si", "second_percent": 42, "third": null, "third_percent": 0, "fourth": null, "fourth_percent": 0}, "nominal_atomic_percent": {"S": 58.0, "Si": 42.0}, "method": "One cell of this glass, which learned potentials quenched from the melt and DFT then relaxed. One cell's values scatter about the glass's. The melts were cooled under a load, which was chosen to bring six trial glasses near their measured densities. So fast a quench leaves more disorder than a real glass has, and the composition may really crystallise or unmix. VASP then calculated the cells in r²SCAN+rVV10 at one k-point, without spin. A cell counts as relaxed if no force is over 0.15 eV/Å. A learned potential proposes how the ions follow a strain or a field, and directions in which it slides are pinned. That can leave one cell's modulus a fifth too high. The moduli are Voigt's averages, an upper bound. Neighbours are counted within 0.4 Å of the sum of their covalent radii but not across four-membered rings, and their means are over the atoms. The mean bond length averages each kind of bond's median. The formation energy is from the elements' crystals and molecules, whose runs had their own cutoff and k-meshes, with no correction. The electrons' responses are plain r²SCAN's. The spectrum is of independent electrons on a finer mesh, with the empty bands raised by HSE06's shift. Tauc's line is fitted where α is 100,000 to 400,000 per cm. The index is at 1550 nm, from that spectrum alone. The index leaves out the defects' absorption, below the Tauc gap or under 0.25 eV in r²SCAN. A nearly gapless cell's index can be a fifth from the others'.", "check_against_measurements": {"summary": "Against measurements on chalcogenide films and glasses, this method's mean error, and its root-mean-square error in a change, were: density 3% low and 4% (32 cases, and 1 with no value); Young's modulus 14% low and 20% (32 cases); index 7% high and 11% (18 cases); dielectric constant κ 4% high and 24% (8 cases, and 2 with no value); Tauc gap 22% low and 29% (27 cases). Over amorphous materials of all sorts, they were 1% high and 2% for 50 bond lengths, and 1% high and 13% for 53 coordination numbers. Between like materials the Tauc gap did no better than predicting no change. There were too few cases to judge dielectric constant κ. No formation energy or thermal conductivity was compared.", "properties": {"density": {"bar": "met", "least_change_taken_as_resolved": "10%"}, "Young's modulus": {"bar": "missed, with an error in a change of 20%, against a bar of 13% and 44% for predicting no change", "least_change_taken_as_resolved": "22%"}, "refractive index": {"bar": "missed, with an error in a change of 11%, against a bar of 3.5% and 22% for predicting no change", "least_change_taken_as_resolved": "13%"}, "mean bond length": {"bar": "missed, with an error in a change of 2.7% among films, against a bar of 2% and 22% for predicting no change", "least_change_taken_as_resolved": "4%"}, "mean coordination number": {"bar": "missed, with an error in a change of 13% (15% among films), against a bar of 10% and 69% for predicting no change", "least_change_taken_as_resolved": "17%"}}, "failed": {"Tauc gap, between like materials": "an error in a change of 29%, against a bar of 9% and 24% for predicting no change"}}, "atoms_in_the_cell": {"S": 58, "Si": 42}, "density_g_per_cm3": 1.737, "mean_coordination": 2.86, "mean_bond_length_angstrom": 2.185, "formation_energy_ev_per_atom": -0.48, "failures": ["It gave no elastic constants. They came out unstable, which this method's noise can cause."], "structure_from_the_learned_potential": {"cubic_cell_side_angstrom": 14.276, "positions_angstrom": {"S": [[11.728, 6.695, 3.269], [1.088, 9.578, 6.752], [12.445, 0.252, 0.608], [11.352, 7.692, 8.008], [1.213, 12.986, 0.714], [4.179, 10.784, 4.14], [2.313, 8.205, 11.366], [0.944, 6.745, 5.468], [8.906, 9.861, 0.973], [0.606, 5.724, 1.828], [7.373, 11.208, 12.014], [7.327, 2.771, 2.078], [4.0, 4.489, 6.508], [0.562, 9.556, 13.855], [5.642, 6.81, 5.381], [14.105, 1.668, 12.18], [4.161, 5.297, 11.239], [1.37, 4.001, 8.855], [13.249, 1.567, 7.924], [6.7, 12.2, 5.637], [4.487, 1.217, 0.963], [3.858, 3.706, 2.899], [8.753, 3.918, 13.12], [12.369, 3.296, 2.351], [10.293, 9.533, 5.228], [5.672, 4.706, 0.07], [6.483, 12.015, 2.034], [6.866, 8.496, 5.798], [6.538, 5.706, 8.795], [12.179, 10.816, 7.862], [1.62, 9.939, 2.675], [3.638, 11.478, 7.467], [3.567, 10.56, 14.125], [9.562, 12.442, 3.514], [9.015, 5.697, 1.542], [6.217, 8.038, 11.427], [2.316, 0.338, 3.643], [0.911, 11.35, 9.63], [8.973, 13.318, 0.156], [3.21, 7.078, 0.013], [10.745, 6.782, 12.969], [4.328, 10.946, 10.671], [7.278, 9.106, 3.871], [10.01, 12.989, 9.918], [4.605, 2.563, 9.494], [10.672, 1.557, 12.015], [0.115, 12.937, 6.49], [0.934, 3.24, 5.412], [6.852, 10.438, 8.655], [1.088, 4.882, 12.532], [2.82, 14.102, 10.837], [5.379, 1.122, 4.499], [13.017, 11.445, 3.836], [3.939, 7.602, 8.476], [12.712, 4.716, 6.869], [5.867, 13.756, 9.017], [13.257, 8.815, 10.668], [9.779, 9.471, 10.422]], "Si": [[13.195, 5.132, 3.023], [3.186, 3.167, 7.995], [3.918, 1.56, 3.002], [2.738, 0.996, 7.238], [13.634, 13.895, 11.693], [8.57, 11.87, 1.657], [7.695, 4.296, 0.649], [14.011, 4.997, 5.183], [5.17, 11.753, 8.886], [10.973, 10.862, 3.622], [12.421, 8.145, 1.834], [10.966, 9.893, 1.548], [0.129, 11.203, 7.684], [0.634, 0.217, 7.897], [14.026, 8.542, 5.364], [6.273, 11.001, 3.906], [12.874, 9.306, 12.754], [11.61, 9.267, 9.418], [1.692, 10.968, 0.827], [14.275, 3.331, 7.347], [13.855, 9.52, 3.213], [10.23, 5.078, 14.145], [4.546, 12.205, 5.681], [12.335, 1.793, 13.359], [12.239, 3.845, 0.265], [5.047, 6.152, 7.315], [13.581, 12.976, 13.919], [5.167, 6.79, 10.027], [11.219, 13.818, 11.543], [2.576, 8.846, 13.356], [11.947, 9.035, 6.438], [5.312, 3.141, 1.442], [10.394, 12.328, 13.146], [12.617, 7.305, 13.901], [0.95, 13.491, 9.999], [6.246, 10.03, 10.653], [3.691, 0.074, 5.302], [3.986, 0.532, 9.151], [9.367, 11.438, 11.287], [12.103, 11.116, 14.1], [2.671, 6.303, 12.347], [14.004, 5.433, 14.144]]}}, "structure_relaxed_by_dft": {"cubic_cell_side_angstrom": 14.27, "positions_angstrom": {"S": [[11.697, 6.656, 3.173], [0.882, 9.493, 6.787], [12.627, 0.225, 0.708], [10.747, 7.586, 7.707], [1.212, 12.772, 1.041], [4.076, 11.488, 3.755], [2.386, 8.306, 11.743], [0.775, 6.614, 5.633], [8.996, 9.789, 0.947], [0.649, 5.695, 1.957], [7.437, 11.379, 11.859], [7.647, 2.709, 1.837], [3.772, 4.555, 6.607], [0.786, 9.27, 0.234], [4.933, 7.193, 5.358], [0.009, 1.566, 12.24], [4.252, 5.408, 11.225], [1.139, 4.051, 8.976], [13.1, 1.501, 8.14], [6.641, 12.354, 5.498], [4.699, 1.126, 1.17], [4.215, 3.879, 2.76], [9.023, 3.964, 12.859], [12.381, 3.281, 2.289], [10.116, 9.407, 4.971], [5.868, 4.449, 14.046], [6.624, 12.174, 1.828], [6.299, 8.775, 5.692], [6.369, 5.992, 8.582], [11.94, 10.628, 7.726], [1.648, 9.927, 3.27], [3.592, 11.408, 7.244], [3.759, 10.45, 0.364], [9.596, 12.404, 3.44], [9.084, 5.759, 1.266], [6.237, 8.197, 11.328], [2.357, 0.682, 3.696], [0.671, 11.2, 9.651], [9.251, 13.2, 0.047], [3.568, 6.955, 0.186], [11.056, 6.822, 12.804], [4.317, 11.007, 10.553], [6.88, 9.239, 3.765], [10.319, 12.896, 9.886], [4.414, 2.609, 9.594], [10.815, 1.402, 12.109], [14.255, 12.893, 6.558], [0.736, 3.125, 5.566], [6.812, 10.546, 8.51], [1.328, 4.87, 12.724], [2.814, 13.956, 10.805], [5.337, 1.457, 4.807], [12.977, 11.307, 3.986], [3.643, 7.718, 8.626], [12.483, 4.63, 6.936], [5.723, 13.808, 8.766], [12.987, 8.347, 10.303], [9.58, 9.426, 10.227]], "Si": [[13.167, 5.097, 3.05], [2.96, 3.258, 8.127], [4.074, 1.778, 3.106], [2.532, 1.09, 7.337], [13.796, 13.769, 11.858], [8.694, 11.821, 1.558], [7.908, 4.233, 0.371], [13.828, 4.893, 5.283], [5.069, 11.766, 8.716], [10.969, 10.794, 3.541], [12.497, 8.106, 1.774], [11.086, 9.892, 1.444], [14.146, 11.098, 7.694], [0.483, 0.148, 7.99], [13.84, 8.395, 5.464], [6.177, 11.275, 3.705], [13.621, 9.384, 12.42], [11.4, 8.973, 9.228], [1.834, 10.767, 1.307], [14.056, 3.289, 7.48], [13.849, 9.394, 3.342], [10.425, 5.161, 13.959], [4.494, 12.453, 5.603], [12.502, 1.733, 13.404], [12.363, 3.871, 0.213], [4.685, 6.359, 7.318], [13.677, 12.818, 14.079], [5.092, 6.968, 9.996], [11.424, 13.687, 11.583], [2.752, 8.781, 13.791], [11.659, 8.891, 6.311], [5.597, 3.056, 1.34], [10.604, 12.091, 13.067], [12.904, 7.479, 13.746], [0.916, 13.32, 10.041], [6.278, 10.18, 10.538], [3.622, 0.348, 5.409], [3.874, 0.571, 9.148], [9.484, 11.339, 11.186], [12.34, 10.857, 13.95], [2.861, 6.363, 12.519], [14.133, 5.496, 14.201]]}}, "run_times": ["melt and quench on a learned NEP in LAMMPS, and an anneal on PET-MAD-S 1.6, 6 runs (100 atoms): 1,188 to 1,248 s each on 4 vCPUs (AMD EPYC).", "r²SCAN+rVV10 relaxation in VASP, 6 runs (100 atoms): 406 to 1,847 s each on 16 vCPUs (AMD EPYC, Intel Xeon).", "r²SCAN response to a field in VASP, 4 runs (100 atoms): 776 to 1,971 s each on 16 vCPUs (AMD EPYC, Intel Xeon).", "r²SCAN+rVV10 force constants in VASP, 4 runs (100 atoms): 605 to 999 s each on 16 vCPUs (AMD EPYC).", "r²SCAN+rVV10 elastic constants in VASP, 5 runs (100 atoms): 831 to 1,583 s each on 16 vCPUs (AMD EPYC, Intel Xeon).", "HSE06 levels in VASP, 4 runs (100 atoms): 114 to 150 s each on 16 vCPUs (AMD EPYC, Intel Xeon).", "r²SCAN optical spectrum in VASP, 4 runs (100 atoms): 305 to 587 s each on 16 vCPUs (AMD EPYC, Intel Xeon).", "r²SCAN+rVV10 elastic constants in VASP, with no result: 1,158 s on 16 vCPUs (AMD EPYC)."]}